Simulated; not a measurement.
{"formula": "Bi2ZnO4", "space_group": "C2/m", "property": "phonon spectrum", "method": {"name": "harmonic phonons by finite displacements in r²SCAN+rVV10", "program": "The DFT code for the forces and phonopy 4.13 for the interpolation, with our own scripts for the force constants and sums", "known_error": "In our tests of r²SCAN on insulators without moments, the highest optical frequency at Γ, without any longitudinal shift, was typically 1.3% from the measured one (91 crystals) and the entropy at 298 K 1.2% (62), with nine in ten within about 6 and 4%, but one soft polar mode was 30% too low."}, "notes": ["The force constants are from frozen waves at 6 distinct wavevectors, on a superlattice that is at least 6 Å across. One further wave was calculated apart, and the interpolation doesn't use it.", "The LO–TO splitting is from Born charges and ε∞ found by perturbation theory with r²SCAN.", "The optical frequencies at Γ are without the shift of the longitudinal modes.", "The sums over the modes are given whether or not the crystal survives to each temperature, and leave out anharmonicity and thermal expansion.", "An instability between the calculated wavevectors could be missed, as could a weak one to a uniform strain.", "The Debye temperature is that of a Debye spectrum with the same mean frequency, and can lie far from the usual one, which rests on the sound waves.", "The dispersion's lines are in the reciprocal axes of the conventional cell, and run from Γ up to the wave that doubles the primitive cell. A point with * is interpolated, which is least sure for the lowest branches, and can make a real mode imaginary. At ζ = 0 the longitudinal modes have their shift for that direction. On a superlattice under 10 Å across, a low mode with * can be off by half or more, as one was in our test of HfVGe. Here the interpolation may well make the lowest modes too soft.", "Wavevectors q are in the reciprocal axes of the conventional cell.", "The vibrations are calculated without spin–orbit coupling, which can shift them with such heavy atoms.", "The remaining notes are on the crystal's structure and ground state.", "The gap of an oxide of Zn, Cd, In or tetravalent Sn in r²SCAN+rVV10 is often half the real one."], "caution": "Some of these results are doubtful; see the notes after them.", "structure": {"cell": {"a": 10.231, "b": 3.401, "c": 6.598, "beta": 116.24}, "sites": [["Bi", "4i", 0.1994, 0, 0.7242], ["Zn", "2a", 0, 0, 0], ["O", "4i", 0.17, 0, 0.3027], ["O", "4i", 0.3763, 0, 0.0579]], "relaxed_in": "r²SCAN+rVV10", "starting_structure": "a calculated one from the Alexandria database"}, "values": {"has_imaginary_modes": false, "highest_frequency_cm-1": 586, "optical_frequencies_at_gamma_cm-1": [54, 60, 107, 110, 136, 138, 143, 271, 285, 293, 373, 392, 402, 404, 471, 472, 506, 521], "highest_longitudinal_frequency_at_gamma_cm-1": 586, "frequencies_at_zone_boundary_cm-1": {"q = (1, 0, 1/2)": [27, 28, 57, 71, 74, 85, 111, 143, 154, 239, 285, 303, 341, 379, 401, 402, 404, 484, 492, 526, 533], "q = (0, 0, 1/2)": [37, 46, 50, 60, 75, 83, 133, 133, 148, 187, 274, 284, 293, 373, 416, 417, 433, 470, 489, 507, 581], "q = (1, 0, 0)": [39, 41, 42, 63, 74, 100, 106, 153, 157, 231, 232, 291, 309, 356, 384, 395, 413, 474, 491, 528, 560], "q = (1/2, 1/2, 1/2)": [45, 49, 80, 104, 107, 118, 140, 149, 168, 208, 250, 258, 327, 349, 369, 387, 443, 474, 477, 512, 514], "q = (1/2, 1/2, 0)": [62, 70, 72, 112, 114, 121, 149, 154, 176, 183, 254, 273, 346, 362, 377, 391, 441, 458, 477, 495, 523]}, "dispersion_cm-1": {"(ζ, 0, 0)": {"ζ = 0": [0, 0, 0, 54, 60, 110, 116, 136, 143, 199, 281, 285, 293, 385, 392, 402, 404, 472, 498, 506, 569], "ζ = 1/4*": [10, 11, 33, 53, 63, 101, 121, 129, 144, 204, 275, 288, 295, 380, 392, 400, 409, 467, 500, 510, 568], "ζ = 1/2*": [21, 24, 51, 59, 68, 92, 116, 132, 147, 212, 264, 290, 301, 370, 392, 396, 414, 463, 499, 519, 565], "ζ = 3/4*": [31, 36, 47, 65, 73, 97, 107, 148, 151, 219, 250, 291, 307, 360, 387, 395, 414, 469, 495, 525, 562], "ζ = 1": [39, 41, 42, 63, 74, 100, 106, 153, 157, 231, 232, 291, 309, 356, 384, 395, 413, 474, 491, 528, 560]}, "(0, ζ, 0)": {"ζ = 0": [0, 0, 0, 60, 76, 107, 110, 136, 138, 271, 285, 293, 352, 373, 392, 404, 471, 472, 506, 518, 521], "ζ = 1/4*": [17, 60, 76, 100, 108, 109, 135, 147, 166, 227, 234, 310, 366, 380, 385, 386, 453, 456, 481, 518, 519], "ζ = 1/2*": [61, 72, 80, 103, 116, 131, 134, 160, 164, 205, 221, 308, 326, 370, 372, 392, 441, 463, 476, 502, 514], "ζ = 3/4*": [46, 71, 72, 92, 100, 106, 141, 144, 166, 254, 260, 271, 319, 356, 375, 404, 408, 493, 498, 503, 516], "ζ = 1": [39, 41, 42, 63, 74, 100, 106, 153, 157, 231, 232, 291, 309, 356, 384, 395, 413, 474, 491, 528, 560]}, "(0, 0, ζ)": {"ζ = 0": [0, 0, 0, 54, 60, 110, 136, 136, 143, 192, 275, 285, 293, 392, 402, 404, 447, 472, 482, 506, 583], "ζ = 1/8*": [14, 15, 24, 53, 60, 108, 134, 137, 144, 191, 274, 285, 293, 387, 406, 406, 445, 472, 483, 506, 582], "ζ = 1/4*": [25, 30, 46, 52, 60, 102, 132, 136, 146, 190, 273, 285, 293, 380, 409, 411, 441, 470, 486, 507, 582], "ζ = 3/8*": [34, 42, 51, 60, 63, 92, 132, 135, 147, 188, 273, 284, 293, 375, 414, 415, 436, 470, 488, 507, 582], "ζ = 1/2": [37, 46, 50, 60, 75, 83, 133, 133, 148, 187, 274, 284, 293, 373, 416, 417, 433, 470, 489, 507, 581]}}, "density_of_states": {"bin_width_cm-1": 40, "percent_of_modes": [4, 12, 12, 12, 3, 4, 5, 6, 3, 11, 6, 6, 10, 3, 1]}, "mean_frequency_cm-1": 265, "mean_frequency_by_element_cm-1": {"Bi": 107, "Zn": 156, "O": 371}, "debye_temperature_of_the_mean_frequency_K": 508, "widest_gap_cm-1": 0, "zero_point_energy_meV_per_atom": 49.2, "vibrational_free_energy_meV_per_atom": {"50 K": 48, "100 K": 45, "200 K": 29, "298 K": 4, "600 K": -110, "1000 K": -319}, "vibrational_entropy_J_per_K_mol_atoms": {"50 K": 4.1, "100 K": 10.0, "200 K": 20.0, "298 K": 27.9, "600 K": 43.8, "1000 K": 56.1}, "isochoric_heat_capacity_J_per_K_mol_atoms": {"50 K": 6.0, "100 K": 11.2, "200 K": 18.0, "298 K": 21.1, "600 K": 23.8, "1000 K": 24.5}, "isochoric_specific_heat_at_298_K_J_per_g_K": 0.27, "mean_on_site_force_constant_N_per_m": {"Bi": 224, "Zn": 134, "O": 143}, "rms_displacement_along_one_axis_at_298_K_Å": null, "rms_displacement_along_one_axis_at_0_K_Å": null, "rms_displacement_by_axis_at_298_K_Å": null}, "ground_state": {"method": "r²SCAN+rVV10", "program": "dft", "energy_above_hull_meV_per_atom": 57, "magnetic_order": "none"}, "notes_on_the_results": {"notes": ["No mode is imaginary at the wavevectors that were calculated. Between them the interpolation dips to 25i cm⁻¹ in a few modes, which is probably its own error. Calculated directly at q = (3/4, 1/4, −1/2), where it gave 19i, the lowest mode is 36 cm⁻¹. At its other dips, calculated directly, the lowest mode is 23 cm⁻¹ at q = (1/8, 1/8, 0).", "The zone's boundary is listed only where a wave doubles the cell. The softest mode there has 62% of its kinetic energy on Bi and 36% on Zn, and moves the atoms mostly along b. Zn moves furthest.", "The spectrum has no gap wider than 6 cm⁻¹.", "The displacements are unsettled and may be far off, and the sums at 50 to 200 K are less sure than the rest, since they rest on the longest waves, which the interpolation makes too soft.", "The remaining notes are on the crystal's structure and ground state.", "The crystal's relaxation moved far from the starting structure.", "The crystal's relaxation began in space group C2/c with 14 atoms in the primitive cell, and ended within 0.03 Å of the higher symmetry of space group C2/m."]}, "run_times": {"this_property": ["r²SCAN+rVV10 single point, 19 runs (7 atoms, 288 k-points): 15 to 28 s each on 4 vCPUs (AMD EPYC), summing to 7.1 min.", "r²SCAN+rVV10 single point, 70 runs: from 8 s (14 atoms, 144 k-points) to 89 s (56 atoms, 36 k-points) on 16 vCPUs (AMD EPYC), summing to 32 min.", "r²SCAN DFPT permittivity and Born charges with their ground state (7 atoms, 160 k-points, further k-points of its own for the field's response): 15 s on 4 vCPUs (AMD EPYC 9R45).", "phonopy, phonon spectrum and thermal properties from given force constants (7 atoms): 3 s on 4 vCPUs (Intel Xeon).", "phonopy, phonon density of states from given force constants (7 atoms): 2 s on 4 vCPUs (Intel Xeon).", "phonopy, phonon dispersion from given force constants (7 atoms): 1 s on 4 vCPUs (Intel Xeon).", "Together these used 8.9 vCPU-hours."]}}